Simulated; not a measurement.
{"formula": "NaYO2", "space_group": "C2/c", "property": "Bader charges", "method": {"name": "r²SCAN, with Bader's analysis of the density", "program": "our DFT code", "known_error": "In our tests on over 100 crystals, our DFT code's and VASP's mean charges of an element differed by 0.01 e in the median, and by about 0.3 e at most, in perchlorates, where our DFT code's match a calculation with all the electrons."}, "notes": ["A Bader charge is not an oxidation state: in a salt it's usually smaller, and in an alloy it also counts how the atoms share the space.", "Our own script averages the atoms' charges, and gives any maximum of the density on a bond between two like atoms of a non-metal or metalloid to those atoms.", "The remaining notes are on the crystal's structure and ground state.", "The gap in r²SCAN is typically 20 to 30% too narrow, by our tests."], "values": {"mean_charges_e": {"Na": 0.86, "Y": 2.16, "O": -1.51}, "mean_basin_volumes_Å3": {"Na": 8.2, "Y": 12.5, "O": 16.8}}, "structure": {"cell": {"a": 6.62, "b": 13.194, "c": 5.931, "beta": 122.95}, "sites": [["Na", "4e", 0, 0.0557, 0.25], ["Na", "4e", 0, 0.8196, 0.25], ["Y", "4e", 0, 0.3068, 0.25], ["Y", "4e", 0, 0.5673, 0.25], ["O", "8f", 0.2072, 0.4366, 0.2082], ["O", "8f", 0.2294, 0.3119, 0.7096]], "relaxed_in": "r²SCAN", "starting_structure": "a measured one from the Crystallography Open Database"}, "ground_state": {"method": "r²SCAN", "program": "our DFT code", "energy_above_hull_meV_per_atom": 0, "magnetic_order": "none"}, "run_times": {"this_property": ["Our DFT code, r²SCAN single point with Bader charges (16 atoms, 180 k-points): 8 s on 16 vCPUs (AMD EPYC)."]}}